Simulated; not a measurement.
{"material": "amorphous SiO₂/largely crystalline HfO₂ with an oxide layer of 50% Dy and 50% Zr, at 10.9×10¹⁴ cations/cm²", "family": "thinner and thicker dipole layers between amorphous silica and largely crystalline hafnia", "design": {"dopant": "Dy", "codopant": "Zr", "share": 50, "cations": 12}, "added_cations_1e14_per_cm2": {"Dy": 5.44, "Zr": 5.44}, "method": "Learned potentials made this structure. NEP89 quenched the two films, and PET-MAD relaxed them, and then, with every mass set to 25 u, melted the middle of the stack at 5000 K, held it at 3200 K for 4.5 ps, cooled it to 1400 K in 9 ps and then to 100 K, and relaxed it. r²SCAN in our DFT code at 500 eV (PAW, Γ point, dipole correction) then relaxed it for up to 12 steps, towards 0.12 eV/Å. Atoms tagged 0 stayed where the potentials put them, and those tagged 2 moved as one body. The undoped stacks' and crystalline oxides' values were calculated beforehand in our DFT code, with the same PAW files. A threshold shift is the vacuum step of a blank, which is the same stack with a layer of HfO₂, less this stack's. The learned potential is poor for open 4f shells, so it melted Y in place of Dy, and only the DFT relaxation tells the two apart. There Dy is trivalent, with its 4f electrons held in the core, so their levels are left out of the gap. The blank's layer has as many cations as this one. What HSE06 adds to the blank is taken from a blank with eight. No cell was tested for whether bonds still join the silica to the hafnia.", "check_against_measurements": "At this dose the method failed its check. With La, Al and Y, mean shifts from the blank were 0.37 V off, where predicting no shift gives 0.29, though the three came out in the measured order. From the stack with no layer, which wasn't the check's zero, they were 0.20 V off. The measured values were interpolated or scaled from other doses, and the other elements and quantities are unchecked at this one. Measured with Dy alone, in other stacks: about −0.25 V from a 1 nm cap, of which an unknown share reached the interface (Van Elshocht et al., Journal of Vacuum Science and Technology B 27, 209, 2009). No measured shift was compared for Zr.", "limits": "There is no silicon channel, gate metal or fixed charge, and the layer was put at the interface by hand. The potentials have no explicit long-range electrostatics. PET-MAD's energies favour large dipoles more than r²SCAN's do, so it probably exaggerates differences between layers. The slab's free faces can set its gap. The melt's height is fixed by an assumed volume for each oxide, which the added thickness mostly repeats.", "note": "This is one small glass. Its step scatters from glass to glass by 0.6 to 1.2 V, depending on the layer, so only the mean of many is a prediction. A state's shares are as our DFT code divides it among the atoms, and another division would give other shares.", "caution": "Some of these results are doubtful; see the notes after them.", "zero_of_the_shifts": "The blank only adds HfO₂ to HfO₂, which should shift nothing, yet its vacuum step lies 0.41 ± 0.05 V from that of the stack with no layer, for an unknown cause. So the zero of these shifts is unsure by about that much, and those from the blank were mostly more negative than the measured ones. This layer's mean shift is negative from the blank and positive from the stack with no layer, so the calculation doesn't show which way it moves a threshold.", "threshold_shift_of_all_cells_V": {"mean": -0.297, "standard_error": 0.068, "cells": 128, "mean_from_the_stack_with_no_layer": 0.113}, "r2SCAN": {"vacuum_step_hafnia_less_silica_eV": -1.091, "slab_gap_eV": 4.078, "highest_filled_state_shares": {"O": 0.95, "Si": 0.0, "Hf": 0.02, "Zr": 0.02, "Dy": 0.01}, "lowest_empty_state_shares": {"O": 0.39, "Si": 0.0, "Hf": 0.61, "Zr": 0.0, "Dy": 0.0}, "threshold_shift_V": -0.783, "largest_force_left_eV_per_angstrom": 0.143, "dopants": {"Dy": {"effective_coordination_number": 5.46, "oxygen_bond_angstrom": 2.272, "share_of_its_oxygens_on_Si": 0.19, "share_of_its_oxygens_on_Hf": 0.41}, "Zr": {"effective_coordination_number": 4.68, "oxygen_bond_angstrom": 2.06, "share_of_its_oxygens_on_Si": 0.2, "share_of_its_oxygens_on_Hf": 0.36}}, "Si_O_Si_bridges": 45, "oxygens_on_one_Si": 6, "O_O_bonds": 0}, "structure_from_the_learned_potentials": {"cell_angstrom": [10.5, 10.5, 30.0], "elements": "O O O O Si O O Si O Si O Si O O O O O Si Si O O Si Si Si O Si O O O Si O O O Si Si O O O Si O Si O O Si O Si O O Si O O O O O Si O O O O O O Si O Si Si O O O Si O O Si O O Hf O O O O O Hf O Hf Hf O O O Hf Hf O Hf Hf O O Hf Hf O O O O O O O O O Hf O O Hf Hf O O O O O O O Hf O O O Hf Hf Hf O Hf Hf O O O Hf O O O Hf O O O Hf O Hf O Hf O O O O Zr O O O O O O O O O Dy Dy Zr Dy O O O Dy Zr O O Dy Dy O Zr Zr O Zr O O", "tags": "111010101100111010101010011111110101000001110000000000011001110011110001112212122212112122222111111122121221212212112121112111222212211221112122111111111111111111111111111111111", "positions_angstrom": [[2.204, 5.368, 11.672], [7.773, 8.295, 9.539], [9.767, 2.144, 11.932], [5.884, 2.443, 5.384], [0.654, 1.517, 11.348], [0.564, 1.267, 5.299], [7.039, 1.84, 11.87], [8.22, 1.629, 8.184], [8.807, 5.952, 9.147], [5.234, 7.199, 11.746], [4.979, 0.571, 7.15], [3.121, 4.092, 7.567], [6.612, 9.834, 11.404], [0.373, 8.955, 9.747], [1.014, 4.129, 17.231], [8.508, 2.124, 5.145], [9.406, 6.19, 11.756], [9.2, 8.319, 5.762], [1.488, 8.142, 8.892], [8.0, 7.351, 5.156], [5.717, 1.016, 9.671], [5.835, 0.018, 8.403], [7.643, 8.648, 11.103], [1.862, 1.843, 8.662], [3.276, 1.653, 5.516], [4.346, 7.891, 8.923], [8.479, 1.93, 9.707], [2.982, 4.798, 9.067], [0.296, 4.485, 10.161], [1.786, 5.271, 10.114], [8.231, 4.121, 11.076], [1.293, 6.64, 9.402], [7.012, 6.582, 7.433], [9.366, 5.23, 10.477], [3.934, 6.487, 6.054], [2.97, 8.624, 9.358], [9.583, 1.3, 7.381], [5.411, 6.386, 5.36], [4.66, 1.943, 6.334], [0.157, 7.94, 5.112], [6.974, 6.236, 5.831], [0.762, 10.473, 11.818], [3.162, 1.839, 9.638], [8.359, 2.492, 11.192], [1.915, 0.639, 7.57], [9.534, 1.0, 5.778], [1.792, 3.168, 7.699], [2.84, 7.321, 5.195], [8.152, 7.243, 8.393], [7.395, 0.229, 7.996], [2.162, 9.77, 5.309], [4.149, 7.168, 7.496], [7.429, 4.682, 5.513], [3.195, 5.057, 6.279], [1.643, 8.293, 5.692], [4.299, 3.378, 11.616], [4.421, 0.842, 11.836], [9.048, 9.944, 5.511], [7.467, 2.858, 7.426], [6.904, 7.392, 11.832], [4.874, 6.987, 10.161], [5.937, 0.783, 11.26], [4.41, 3.12, 7.423], [1.981, 0.748, 5.925], [3.5, 2.086, 11.226], [0.652, 1.637, 9.724], [5.455, 9.017, 8.678], [2.011, 2.165, 11.957], [7.337, 3.072, 5.818], [9.196, 7.953, 7.365], [1.437, 8.235, 7.289], [0.136, 9.057, 11.356], [2.578, 3.5, 19.151], [7.251, 5.776, 20.186], [2.281, 0.59, 24.46], [0.529, 6.989, 24.884], [5.766, 3.162, 19.263], [2.285, 9.837, 22.875], [8.849, 3.963, 16.418], [5.782, 9.844, 22.872], [9.28, 0.592, 24.458], [5.782, 7.318, 23.073], [9.116, 10.042, 20.798], [5.781, 0.594, 24.456], [5.729, 8.234, 19.241], [7.465, 0.701, 20.961], [5.781, 2.068, 23.066], [7.607, 2.044, 19.39], [7.532, 8.431, 23.356], [7.532, 4.549, 24.829], [5.781, 5.844, 24.461], [0.533, 3.177, 23.358], [4.033, 4.548, 24.832], [9.645, 6.629, 20.262], [7.722, 7.359, 18.938], [0.641, 2.623, 18.847], [3.992, 8.602, 21.206], [5.911, 0.561, 19.079], [0.533, 9.043, 21.027], [1.568, 4.076, 14.528], [0.531, 4.547, 24.829], [9.282, 7.312, 23.063], [1.855, 1.186, 19.807], [7.534, 6.991, 24.883], [7.541, 8.648, 21.204], [7.532, 3.181, 23.355], [2.281, 7.31, 23.07], [0.599, 1.585, 17.13], [4.03, 8.429, 23.36], [9.153, 4.8, 20.717], [7.532, 9.799, 24.831], [0.53, 9.796, 24.826], [7.558, 3.425, 21.247], [2.282, 2.06, 23.068], [4.152, 0.615, 20.887], [3.81, 0.984, 17.658], [4.029, 6.99, 24.888], [5.794, 4.51, 20.755], [9.283, 2.063, 23.068], [2.483, 8.938, 19.07], [4.02, 3.396, 21.278], [2.432, 4.73, 20.705], [4.031, 3.18, 23.357], [3.809, 7.399, 19.281], [7.67, 1.532, 17.477], [2.401, 10.032, 20.774], [2.281, 5.84, 24.461], [5.781, 4.596, 22.874], [4.031, 1.74, 24.884], [4.033, 9.798, 24.833], [4.022, 1.935, 19.356], [7.53, 1.741, 24.881], [9.279, 9.84, 22.873], [0.568, 3.818, 21.04], [5.817, 9.799, 20.691], [9.282, 4.59, 22.872], [0.531, 1.738, 24.887], [1.852, 6.463, 19.796], [0.379, 7.814, 19.028], [0.55, 9.057, 17.396], [9.281, 5.843, 24.455], [9.588, 1.04, 19.453], [0.532, 8.426, 23.355], [2.284, 4.589, 22.876], [4.276, 5.81, 20.427], [2.539, 6.757, 14.241], [3.371, 6.626, 17.485], [2.164, 5.487, 16.154], [0.288, 6.324, 15.529], [2.286, 9.827, 14.708], [4.54, 8.889, 16.524], [0.934, 8.011, 12.298], [5.918, 0.948, 15.432], [9.201, 4.78, 14.035], [9.221, 3.536, 19.169], [7.49, 9.2, 17.06], [4.06, 5.051, 15.506], [9.336, 10.47, 17.194], [0.529, 5.845, 13.299], [2.609, 8.526, 13.387], [2.493, 9.947, 16.834], [4.36, 8.366, 12.402], [9.087, 8.975, 19.137], [9.339, 1.55, 15.16], [5.353, 6.834, 16.063], [0.036, 3.066, 15.657], [7.324, 6.594, 14.774], [9.064, 9.053, 11.707], [7.363, 2.467, 15.353], [3.737, 4.5, 13.338], [6.498, 3.917, 13.92], [5.866, 10.386, 17.024], [7.459, 5.385, 13.161], [6.967, 6.306, 17.398], [8.826, 5.929, 16.101], [5.244, 5.888, 12.659], [9.471, 6.828, 17.823]]}, "structure_after_r2SCAN": {"cell_angstrom": [10.5, 10.5, 30.0], "elements": "O O O O Si O O Si O Si O Si O O O O O Si Si O O Si Si Si O Si O O O Si O O O Si Si O O O Si O Si O O Si O Si O O Si O O O O O Si O O O O O O Si O Si Si O O O Si O O Si O O Hf O O O O O Hf O Hf Hf O O O Hf Hf O Hf Hf O O Hf Hf O O O O O O O O O Hf O O Hf Hf O O O O O O O Hf O O O Hf Hf Hf O Hf Hf O O O Hf O O O Hf O O O Hf O Hf O Hf O O O O Zr O O O O O O O O O Dy Dy Zr Dy O O O Dy Zr O O Dy Dy O Zr Zr O Zr O O", "tags": "111010101100111010101010011111110101000001110000000000011001110011110001112212122212112122222111111122121221212212112121112111222212211221112122111111111111111111111111111111111", "positions_angstrom": [[2.296, 5.483, 11.618], [7.807, 8.307, 9.531], [9.8, 2.21, 11.911], [5.884, 2.443, 5.384], [0.698, 1.608, 11.344], [0.564, 1.267, 5.299], [7.076, 1.889, 11.858], [8.22, 1.629, 8.184], [8.841, 5.937, 9.076], [5.254, 7.295, 11.742], [4.979, 0.571, 7.15], [3.121, 4.092, 7.567], [6.656, 9.887, 11.379], [0.402, 9.055, 9.711], [0.96, 4.45, 16.939], [8.508, 2.124, 5.145], [9.413, 6.302, 11.643], [9.2, 8.319, 5.762], [1.502, 8.197, 8.885], [8.0, 7.351, 5.156], [5.723, 1.033, 9.662], [5.835, 0.018, 8.403], [7.685, 8.701, 11.083], [1.862, 1.843, 8.662], [3.276, 1.653, 5.516], [4.355, 7.9, 8.917], [8.495, 1.93, 9.703], [2.992, 4.833, 9.039], [0.354, 4.531, 10.176], [1.827, 5.339, 10.085], [8.275, 4.164, 11.003], [1.289, 6.698, 9.397], [7.012, 6.582, 7.433], [9.41, 5.271, 10.421], [3.934, 6.487, 6.054], [2.99, 8.66, 9.348], [9.583, 1.3, 7.381], [5.411, 6.386, 5.36], [4.66, 1.943, 6.334], [0.157, 7.94, 5.112], [6.974, 6.236, 5.831], [0.817, 10.561, 11.812], [3.175, 1.805, 9.608], [8.392, 2.539, 11.167], [1.915, 0.639, 7.57], [9.534, 1.0, 5.778], [1.792, 3.168, 7.699], [2.84, 7.321, 5.195], [8.152, 7.243, 8.393], [7.395, 0.229, 7.996], [2.162, 9.77, 5.309], [4.149, 7.168, 7.496], [7.429, 4.682, 5.513], [3.195, 5.057, 6.279], [1.643, 8.293, 5.692], [4.38, 3.428, 11.45], [4.45, 0.901, 11.832], [9.048, 9.944, 5.511], [7.467, 2.858, 7.426], [6.931, 7.444, 11.794], [4.872, 7.008, 10.172], [5.968, 0.83, 11.251], [4.41, 3.12, 7.423], [1.981, 0.748, 5.925], [3.552, 2.131, 11.163], [0.656, 1.689, 9.723], [5.477, 9.012, 8.672], [2.069, 2.268, 11.915], [7.337, 3.072, 5.818], [9.196, 7.953, 7.365], [1.437, 8.235, 7.289], [0.17, 9.16, 11.316], [2.726, 4.1, 18.762], [7.518, 6.436, 19.866], [2.434, 1.256, 24.117], [0.682, 7.655, 24.542], [5.938, 3.795, 18.917], [2.438, 10.503, 22.533], [8.782, 4.225, 16.181], [5.935, 10.51, 22.53], [9.433, 1.258, 24.115], [5.934, 7.983, 22.73], [9.253, 10.624, 20.474], [5.934, 1.26, 24.114], [5.855, 8.942, 18.981], [7.636, 1.339, 20.621], [5.934, 2.733, 22.724], [7.737, 2.646, 19.065], [7.685, 9.097, 23.013], [7.685, 5.215, 24.486], [5.934, 6.51, 24.118], [0.686, 3.843, 23.015], [4.186, 5.214, 24.49], [10.193, 7.091, 20.215], [7.688, 8.056, 18.49], [0.763, 3.112, 18.548], [4.134, 9.251, 20.871], [5.977, 1.19, 18.834], [0.688, 9.667, 20.712], [1.671, 4.323, 14.297], [0.684, 5.213, 24.487], [9.435, 7.978, 22.721], [2.047, 1.737, 19.423], [7.687, 7.657, 24.54], [7.671, 9.304, 20.909], [7.685, 3.847, 23.013], [2.434, 7.976, 22.727], [0.782, 1.922, 16.83], [4.183, 9.095, 23.017], [9.339, 5.39, 20.387], [7.685, 10.465, 24.488], [0.683, 10.462, 24.484], [7.689, 4.052, 20.913], [2.434, 2.726, 22.726], [4.264, 1.28, 20.618], [3.986, 1.52, 17.353], [4.182, 7.656, 24.545], [5.976, 5.207, 20.376], [9.436, 2.729, 22.726], [2.576, 9.531, 18.718], [4.188, 4.083, 20.914], [2.616, 5.356, 20.299], [4.184, 3.846, 23.015], [3.964, 8.049, 18.642], [7.701, 1.884, 17.208], [2.573, 10.607, 20.449], [2.434, 6.506, 24.119], [5.934, 5.261, 22.532], [4.184, 2.406, 24.541], [4.186, 10.464, 24.49], [4.185, 2.544, 19.04], [7.683, 2.407, 24.539], [9.432, 10.506, 22.53], [0.77, 4.332, 20.677], [5.927, 10.445, 20.428], [9.435, 5.256, 22.529], [0.684, 2.404, 24.545], [2.11, 7.056, 19.285], [0.516, 8.31, 18.816], [0.6, 9.447, 17.071], [9.434, 6.509, 24.113], [9.74, 1.557, 19.076], [0.685, 9.092, 23.012], [2.437, 5.255, 22.534], [4.488, 6.46, 19.883], [2.606, 7.054, 14.232], [3.533, 6.827, 17.099], [2.279, 5.717, 15.95], [0.233, 6.457, 15.307], [2.502, 10.16, 14.547], [4.522, 9.123, 16.711], [0.994, 8.118, 12.229], [6.013, 0.984, 15.187], [9.351, 4.655, 13.738], [9.356, 4.056, 18.857], [7.561, 9.53, 16.931], [4.131, 5.132, 15.311], [9.445, 10.914, 16.952], [0.588, 6.008, 13.16], [2.672, 8.779, 13.303], [2.4, 10.651, 16.65], [4.428, 8.523, 12.35], [9.219, 9.455, 18.884], [9.42, 1.777, 14.977], [5.321, 6.992, 15.682], [-0.0, 3.433, 15.33], [7.494, 6.697, 14.584], [9.101, 9.149, 11.675], [7.402, 2.583, 15.086], [3.77, 4.532, 13.192], [6.528, 4.024, 13.702], [5.88, 10.712, 16.927], [7.585, 5.454, 13.026], [6.893, 6.774, 17.133], [8.858, 6.2, 16.074], [5.233, 6.057, 12.742], [9.484, 7.2, 17.719]]}, "notes_on_the_results": {"known_limit": "Where our DFT code holds a lanthanide's 4f shell in the core, it uses pslibrary's PAW files with an added f projector. That projector was set by agreement with VASP, so a repeat in VASP isn't wholly independent. "}, "run_times": ["melt and quench of 2 cells with the learned potential PET-MAD, 64 runs (177 atoms): 2,281 to 5,021 s each on 4 vCPUs (AMD EPYC, Intel Xeon).", "r²SCAN relaxation in our DFT code, 128 runs (177 atoms): 111 to 1,542 s each on 16 vCPUs (AMD EPYC, Intel Xeon).", "HSE06 single point in our DFT code, 4 runs (177 atoms): 526 to 774 s each on 16 vCPUs (AMD EPYC)."]}